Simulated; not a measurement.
{"formula": "Hf3Pd4Bi2Sb2", "space_group": "I-42m", "property": "elastic stiffness", "method": {"name": "r²SCAN, from the stresses under strains of about 1% with the atoms relaxed, at 0 K", "program": "dft", "known_error": "In our tests of r²SCAN on semiconductors and insulators without moments, the bulk modulus was typically 6% from the measured one (167 crystals), and the shear modulus 4%, mostly too high (57)."}, "notes": ["The constants are the independent ones, in Voigt's notation, with x along a and y in the plane of a and b.", "The first three moduli are a polycrystal's, as Hill's means of Reuss's and Voigt's bounds, and they give the sound speeds and the Debye temperature. The hydrostatic bulk modulus is a single crystal's, in the limit of zero pressure. The minimum conductivity is Cahill's estimate of what vibrations alone would carry in the same solid fully disordered, at high temperature, and isn't the crystal's.", "An elastically stable crystal can still have unstable vibrations.", "The values leave out spin–orbit coupling.", "The remaining notes are on the crystal's structure and ground state.", "Without spin–orbit coupling, the gap in r²SCAN of a compound of Pb, Bi or Po can be far wider than the real one, as it is in PbTe and Bi₂Te₃."], "structure": {"cell": {"a": 6.366, "c": 12.676}, "sites": [["Hf", "2a", 0, 0, 0], ["Hf", "4d", 0, 0.5, 0.25], ["Pd", "8i", 0.2375, 0.2375, 0.1334], ["Bi", "4c", 0, 0.5, 0], ["Sb", "4e", 0, 0, 0.2608]], "relaxed_in": "r²SCAN", "starting_structure": "a calculated one from the Open Quantum Materials Database"}, "values": {"bulk_modulus_GPa": 109, "shear_modulus_GPa": 42.5, "young_modulus_GPa": 113, "poisson_ratio": 0.33, "elastically_stable": true, "elastic_constants_GPa": {"C11": 154, "C12": 88.3, "C13": 85.3, "C33": 151, "C44": 47.6, "C66": 55.3}, "density_g_per_cm3": 10.5, "hydrostatic_bulk_modulus_GPa": 109, "bulk_modulus_bounds_GPa": [109, 109], "shear_modulus_bounds_GPa": [41.6, 43.4], "universal_anisotropy_index": 0.22, "bulk_over_shear_modulus": 2.55, "young_moduli_along_x_y_z_GPa": [90.4, 90.4, 91.4], "linear_compressibilities_along_x_y_z_per_TPa": [2.99, 2.99, 3.23], "longitudinal_sound_speed_km_per_s": 3.97, "transverse_sound_speed_km_per_s": 2.01, "mean_sound_speed_km_per_s": 2.26, "debye_temperature_K": 235, "minimum_lattice_thermal_conductivity_W_per_m_K": 0.54}, "ground_state": {"method": "r²SCAN", "program": "dft", "energy_above_hull_meV_per_atom": 0, "magnetic_order": "none"}, "run_times": {"this_property": ["r²SCAN relaxation in a fixed cell for the elastic constants, 5 runs (11 atoms, 200 k-points): from 12 s (1 step) to 52 s (4 steps) on 16 vCPUs (AMD EPYC), summing to 3.0 min."]}}